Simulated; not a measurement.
{"formula": "HoCd", "space_group": "Pm-3m", "property": "surface energy and work function", "of": {"face": "(1 0 0)", "terminations": ["Ho, with Cd at 1.85 Å beneath it as cut", "Cd, with Ho at 1.85 Å beneath it as cut"]}, "method": {"name": "r²SCAN on a slab", "program": "our DFT code", "known_error": "In our r²SCAN tests, work functions were 0.2 eV too low on average and up to 0.7 (37 faces of 16 crystals), and five elements' mean surface energies within 21% of measurement; compounds' are untested."}, "notes": ["The surface stress is rough: in our test on one face of a metal, it went from 0.8 to 1.9 N/m with the mesh and the thickness.", "The cut breaks 29.2 Ho–Cd (3.21 Å), 7.3 Cd–Cd (3.70 Å) and 7.3 Ho–Ho (3.70 Å) bonds per nm², for the two new faces together.", "The slab's two sides differ, so its energy and stress are their means, and any pair of numbers is in the order of the terminations.", "The slab is bare and stoichiometric. A learned potential (PET-OMat) chose its cut and starting positions, from which r²SCAN relaxed it, with its middle held. A reconstruction may have been missed, and no other thickness was tried.", "The remaining notes are on the crystal's structure and ground state.", "Ho is calculated as trivalent, with its 4f electrons held in the core, so their moment and levels are left out. Its PAW file is pslibrary's, regenerated with an added f projector that was set by agreement with VASP."], "structure": {"cell": {"a": 3.702}, "sites": [["Ho", "1a", 0, 0, 0], ["Cd", "1b", 0.5, 0.5, 0.5]], "relaxed_in": "r²SCAN", "starting_structure": "a calculated one from the Materials Project", "slab": {"atoms": 8, "thickness_A": 14.8, "surface_cell": {"a": 3.7, "b": 3.7, "gamma": 90.0}}}, "values": {"mean_surface_energy_J_per_m2": 1.28, "work_function_eV": [3.06, 4.03], "mean_tensile_surface_stress_averaged_over_directions_N_per_m": 1.2, "outer_atoms_move_out_from_slab_middle_A": [{"Ho": -0.11}, {"Cd": 0.0}]}, "ground_state": {"method": "r²SCAN", "program": "our DFT code", "energy_above_hull_meV_per_atom": 0, "magnetic_order_without_4f_moments": "none"}, "run_times": {"this_property": ["The learned potential PET-OMat, first guess at the structure, which DFT may not use (2 atoms): 15 s on 4 vCPUs (Intel Xeon).", "The learned potential PET-OMat, screening and relaxations of candidate slabs, 3 runs (at most 112 atoms): from 17 s (1 face) to 34 s (7 faces) on 16 vCPUs, summing to 76 s.", "Our DFT code, r²SCAN relaxation in a fixed cell, 3 runs (cell with vacuum): from 16 s (14 atoms, 49 k-points, 4 steps) to 76 s (28 atoms, 28 k-points, 5 steps) on 16 vCPUs (Intel Xeon), summing to 1.9 min.", "Our DFT code, r²SCAN relaxation in a fixed cell (8 atoms, 100 k-points, cell with vacuum, 4 steps): 40 s on 4 vCPUs (Intel Xeon).", "Our DFT code, r²SCAN single point, 2 runs (cell with vacuum): 17 s (12 atoms, 165 k-points) and 52 s (28 atoms, 66 k-points) on 16 vCPUs (Intel Xeon).", "Our DFT code, r²SCAN single point, 6 runs: from 13 s (2 atoms, 4,050 k-points) to 77 s (4 atoms, 2,046 k-points) on 4 vCPUs (Intel Xeon), summing to 4.8 min.", "Together these used 92 vCPU-minutes.", "These runs were for 4 cuts of its faces together."]}}